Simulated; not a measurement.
{"series": "On surfaces of ZrF₄, a metal atom takes 3 Cl in exchange for the surface's halide", "what_changes": "the face or the site", "about": "These values are gathered from the members' own records, and the series may have further members that aren't given here. A pair of members is compared in the methods that have both. The methods disagree on it if two put it in opposite orders, each by more than any stated margin, and it's otherwise too close to tell if one is within that margin. Signs are counted likewise. A percentage is null where the mean size is within the margin. Agreement between methods doesn't show that they're right.", "quantities": [{"quantity": "the energy to take up the last ligand from its acid, in eV", "methods_and_checks": ["A model of a step in thermal atomic layer etching. Materials and reagents are varied systematically, so this pair needn't be a known or workable etch. Each value is the energy of its equation's right side less the left, so a large positive one is a very unfavourable step. What isn't in square brackets is a gas. Each gas is the one written molecule, though some would condense or form dimers, as those of Al and Ga do strongly. Plane-wave PAW DFT, with no zero-point terms. Learned potentials proposed the structures, r²SCAN+rVV10 converged them, and any other method is a single point on those. RPBE has no dispersion term, so can put a state that dispersion binds, as it does a large adsorbed molecule, far too high. This sort missed our check against the temperatures at which chlorosilanes and TiCl₄ begin to etch fluoride powders, which tests only an order. Over 17 cases, the energy of an atom's whole removal from one flat face in r²SCAN+rVV10 put 28 of 38 like pairs (74%) in the measured order, where the mark was 75% and chance gives 50%. Those cases rest on seven slabs, and no other ligand or sort of surface was tested. With two or more ligands on the atom, one search alone can miss a far lower form. "], "members": [{"member": "amorphous ZrF₄", "note": "[Zr with 2 Cl] + HCl → [Zr with 3 Cl] + HF. By a learned potential, the surface with 3 Cl on its Zr atom and 3 F fewer is metastable by about 0.3 eV. Its own record lists a doubt.", "r²SCAN+rVV10": 0.54, "HSE06-D3(BJ)": 0.65, "rev-vdW-DF2": 0.78, "ωB97M-V": 0.54}, {"member": "β-ZrF₄(-111)", "note": "[Zr with 2 Cl] + HCl → [Zr with 3 Cl] + HF.", "r²SCAN+rVV10": 0.49, "HSE06-D3(BJ)": 0.35, "rev-vdW-DF2": 0.47, "RPBE": 0.62, "ωB97M-V": 0.49}, {"member": "β-ZrF₄(100)", "note": "[Zr with 2 Cl] + HCl → [Zr with 3 Cl] + HF.", "r²SCAN+rVV10": 0.6, "HSE06-D3(BJ)": 0.48, "rev-vdW-DF2": 0.59, "RPBE": 0.79, "ωB97M-V": 0.59}, {"member": "β-ZrF₄(100) with one added ZrF₄ unit", "note": "[Zr with 2 Cl] + HCl → [Zr with 3 Cl] + HF. It starts from a rebuilt surface, 0.06 eV below the prepared one in r²SCAN+rVV10, in which the Zr atom has 6 F as neighbours. HSE06-D3(BJ), rev-vdW-DF2 and above all RPBE put the prepared surface below the rebuilt one, which shifts their values wherever only one side is rebuilt.", "r²SCAN+rVV10": 0.29, "HSE06-D3(BJ)": 0.14, "rev-vdW-DF2": 0.25, "RPBE": 0.31, "ωB97M-V": 0.29}]}, {"quantity": "the energy for the atom to leave with its ligands, in eV", "methods_and_checks": ["A model of a step in thermal atomic layer etching. Materials and reagents are varied systematically, so this pair needn't be a known or workable etch. Each value is the energy of its equation's right side less the left, so a large positive one is a very unfavourable step. What isn't in square brackets is a gas. Each gas is the one written molecule, though some would condense or form dimers, as those of Al and Ga do strongly. Plane-wave PAW DFT, with no zero-point terms. Learned potentials proposed the structures, r²SCAN+rVV10 converged them, and any other method is a single point on those. RPBE has no dispersion term, so can put a state that dispersion binds, as it does a large adsorbed molecule, far too high. This sort missed our check against the temperatures at which chlorosilanes and TiCl₄ begin to etch fluoride powders, which tests only an order. Over 17 cases, the energy of an atom's whole removal from one flat face in r²SCAN+rVV10 put 28 of 38 like pairs (74%) in the measured order, where the mark was 75% and chance gives 50%. Those cases rest on seven slabs, and no other ligand or sort of surface was tested. With two or more ligands on the atom, one search alone can miss a far lower form. "], "members": [{"member": "amorphous ZrF₄", "note": "[Zr with 3 Cl] → [vacancy] + ZrFCl₃. By a learned potential, the surface with 3 Cl on its Zr atom and 3 F fewer is metastable by about 0.3 eV. Its own record lists a doubt.", "r²SCAN+rVV10": 2.15, "HSE06-D3(BJ)": 1.89, "rev-vdW-DF2": 1.45, "RPBE": -0.6, "ωB97M-V": 2.19}, {"member": "β-ZrF₄(-111)", "note": "[Zr with 3 Cl] → [vacancy] + ZrFCl₃.", "r²SCAN+rVV10": 2.08, "HSE06-D3(BJ)": 1.94, "rev-vdW-DF2": 1.42, "RPBE": -0.46, "ωB97M-V": 2.1}, {"member": "β-ZrF₄(100)", "note": "[Zr with 3 Cl] → [vacancy] + ZrFCl₃.", "r²SCAN+rVV10": 2.85, "HSE06-D3(BJ)": 2.62, "rev-vdW-DF2": 2.0, "RPBE": -0.41, "ωB97M-V": 2.97}, {"member": "β-ZrF₄(100) with one added ZrF₄ unit", "note": "[Zr with 3 Cl] → [vacancy] + ZrFCl₃. It starts from a rebuilt surface, 0.06 eV below the prepared one in r²SCAN+rVV10, in which the Zr atom has 6 F as neighbours. HSE06-D3(BJ), rev-vdW-DF2 and above all RPBE put the prepared surface below the rebuilt one, which shifts their values wherever only one side is rebuilt.", "r²SCAN+rVV10": 1.78, "rev-vdW-DF2": 1.18, "RPBE": -0.55, "ωB97M-V": 1.82}]}, {"quantity": "the energy of the whole removal from this site, in eV", "methods_and_checks": ["A model of a step in thermal atomic layer etching. Materials and reagents are varied systematically, so this pair needn't be a known or workable etch. Each value is the energy of its equation's right side less the left, so a large positive one is a very unfavourable step. What isn't in square brackets is a gas. Each gas is the one written molecule, though some would condense or form dimers, as those of Al and Ga do strongly. Plane-wave PAW DFT, with no zero-point terms. Learned potentials proposed the structures, r²SCAN+rVV10 converged them, and any other method is a single point on those. RPBE has no dispersion term, so can put a state that dispersion binds, as it does a large adsorbed molecule, far too high. This sort missed our check against the temperatures at which chlorosilanes and TiCl₄ begin to etch fluoride powders, which tests only an order. Over 17 cases, the energy of an atom's whole removal from one flat face in r²SCAN+rVV10 put 28 of 38 like pairs (74%) in the measured order, where the mark was 75% and chance gives 50%. Those cases rest on seven slabs, and no other ligand or sort of surface was tested. With two or more ligands on the atom, one search alone can miss a far lower form. "], "members": [{"member": "amorphous ZrF₄", "note": "[surface] + 3 HCl → [vacancy] + ZrFCl₃ + 3 HF. Its own record lists a doubt.", "r²SCAN+rVV10": 3.56, "HSE06-D3(BJ)": 3.16, "rev-vdW-DF2": 3.07, "ωB97M-V": 3.63}, {"member": "β-ZrF₄(-111)", "note": "[surface] + 3 HCl → [vacancy] + ZrFCl₃ + 3 HF.", "r²SCAN+rVV10": 3.34, "HSE06-D3(BJ)": 2.85, "rev-vdW-DF2": 2.7, "RPBE": 1.25, "ωB97M-V": 3.4}, {"member": "β-ZrF₄(100)", "note": "[surface] + 3 HCl → [vacancy] + ZrFCl₃ + 3 HF.", "r²SCAN+rVV10": 4.04, "HSE06-D3(BJ)": 3.53, "rev-vdW-DF2": 3.24, "RPBE": 1.37, "ωB97M-V": 4.15}, {"member": "β-ZrF₄(100) with one added ZrF₄ unit", "note": "[surface] + 3 HCl → [vacancy] + ZrFCl₃ + 3 HF. It starts from a rebuilt surface, 0.06 eV below the prepared one in r²SCAN+rVV10, in which the Zr atom has 6 F as neighbours. HSE06-D3(BJ), rev-vdW-DF2 and above all RPBE put the prepared surface below the rebuilt one, which shifts their values wherever only one side is rebuilt.", "r²SCAN+rVV10": 2.69, "HSE06-D3(BJ)": 1.97, "rev-vdW-DF2": 1.89, "ωB97M-V": 2.78}]}, {"quantity": "the energy to take up the last ligand from another reagent, in eV", "methods_and_checks": ["A model of a step in thermal atomic layer etching. Materials and reagents are varied systematically, so this pair needn't be a known or workable etch. Each value is the energy of its equation's right side less the left, so a large positive one is a very unfavourable step. What isn't in square brackets is a gas. Each gas is the one written molecule, though some would condense or form dimers, as those of Al and Ga do strongly. Plane-wave PAW DFT, with no zero-point terms. Learned potentials proposed the structures, r²SCAN+rVV10 converged them, and any other method is a single point on those. RPBE has no dispersion term, so can put a state that dispersion binds, as it does a large adsorbed molecule, far too high. This sort missed our check against the temperatures at which chlorosilanes and TiCl₄ begin to etch fluoride powders, which tests only an order. Over 17 cases, the energy of an atom's whole removal from one flat face in r²SCAN+rVV10 put 28 of 38 like pairs (74%) in the measured order, where the mark was 75% and chance gives 50%. Those cases rest on seven slabs, and no other ligand or sort of surface was tested. With two or more ligands on the atom, one search alone can miss a far lower form. "], "members": [{"member": "amorphous ZrF₄", "note": "[Zr with 2 Cl] + SiCl₄ → [Zr with 3 Cl] + SiFCl₃. By a learned potential, the surface with 3 Cl on its Zr atom and 3 F fewer is metastable by about 0.3 eV. Its own record lists a doubt.", "r²SCAN+rVV10": -0.01, "HSE06-D3(BJ)": 0.22, "rev-vdW-DF2": 0.3, "ωB97M-V": 0.02}, {"member": "β-ZrF₄(-111)", "note": "[Zr with 2 Cl] + SiCl₄ → [Zr with 3 Cl] + SiFCl₃.", "r²SCAN+rVV10": -0.06, "HSE06-D3(BJ)": -0.08, "rev-vdW-DF2": -0.01, "RPBE": 0.16, "ωB97M-V": -0.04}, {"member": "β-ZrF₄(100)", "note": "[Zr with 2 Cl] + SiCl₄ → [Zr with 3 Cl] + SiFCl₃.", "r²SCAN+rVV10": 0.05, "HSE06-D3(BJ)": 0.05, "rev-vdW-DF2": 0.11, "RPBE": 0.33, "ωB97M-V": 0.07}, {"member": "β-ZrF₄(100) with one added ZrF₄ unit", "note": "[Zr with 2 Cl] + SiCl₄ → [Zr with 3 Cl] + SiFCl₃. It starts from a rebuilt surface, 0.06 eV below the prepared one in r²SCAN+rVV10, in which the Zr atom has 6 F as neighbours. HSE06-D3(BJ), rev-vdW-DF2 and above all RPBE put the prepared surface below the rebuilt one, which shifts their values wherever only one side is rebuilt.", "r²SCAN+rVV10": -0.25, "HSE06-D3(BJ)": -0.3, "rev-vdW-DF2": -0.23, "ωB97M-V": -0.23}]}, {"quantity": "the energy of the whole removal from this site by that reagent, in eV", "methods_and_checks": ["A model of a step in thermal atomic layer etching. Materials and reagents are varied systematically, so this pair needn't be a known or workable etch. Each value is the energy of its equation's right side less the left, so a large positive one is a very unfavourable step. What isn't in square brackets is a gas. Each gas is the one written molecule, though some would condense or form dimers, as those of Al and Ga do strongly. Plane-wave PAW DFT, with no zero-point terms. Learned potentials proposed the structures, r²SCAN+rVV10 converged them, and any other method is a single point on those. RPBE has no dispersion term, so can put a state that dispersion binds, as it does a large adsorbed molecule, far too high. This sort missed our check against the temperatures at which chlorosilanes and TiCl₄ begin to etch fluoride powders, which tests only an order. Over 17 cases, the energy of an atom's whole removal from one flat face in r²SCAN+rVV10 put 28 of 38 like pairs (74%) in the measured order, where the mark was 75% and chance gives 50%. Those cases rest on seven slabs, and no other ligand or sort of surface was tested. With two or more ligands on the atom, one search alone can miss a far lower form. "], "members": [{"member": "amorphous ZrF₄", "note": "[surface] + 3 SiCl₄ → [vacancy] + ZrFCl₃ + 3 SiFCl₃. Its own record lists a doubt.", "r²SCAN+rVV10": 1.94, "HSE06-D3(BJ)": 1.86, "rev-vdW-DF2": 1.63, "ωB97M-V": 2.07}, {"member": "β-ZrF₄(-111)", "note": "[surface] + 3 SiCl₄ → [vacancy] + ZrFCl₃ + 3 SiFCl₃.", "r²SCAN+rVV10": 1.71, "HSE06-D3(BJ)": 1.54, "rev-vdW-DF2": 1.26, "RPBE": -0.14, "ωB97M-V": 1.84}, {"member": "β-ZrF₄(100)", "note": "[surface] + 3 SiCl₄ → [vacancy] + ZrFCl₃ + 3 SiFCl₃.", "r²SCAN+rVV10": 2.41, "HSE06-D3(BJ)": 2.23, "rev-vdW-DF2": 1.8, "RPBE": -0.01, "ωB97M-V": 2.58}, {"member": "β-ZrF₄(100) with one added ZrF₄ unit", "note": "[surface] + 3 SiCl₄ → [vacancy] + ZrFCl₃ + 3 SiFCl₃. It starts from a rebuilt surface, 0.06 eV below the prepared one in r²SCAN+rVV10, in which the Zr atom has 6 F as neighbours. HSE06-D3(BJ), rev-vdW-DF2 and above all RPBE put the prepared surface below the rebuilt one, which shifts their values wherever only one side is rebuilt.", "r²SCAN+rVV10": 1.06, "ωB97M-V": 1.21}]}]}